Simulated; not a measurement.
{"formula": "LiGa4AlTe8", "space_group": "P-42m", "property": "electric field gradients and quadrupole couplings", "method": {"name": "r²SCAN+rVV10", "program": "dft", "known_error": "In our tests on 74 crystals, 83 quadrupole couplings of various elements lay typically 10% from the measured ones, and within 25% four times in five, though small ones can be far off."}, "notes": ["The gradients are for atoms at rest. Vzz is the tensor's principal value of largest size. A coupling is the size of eQVzz/h, for the isotope's tabulated quadrupole moment Q (Stone, IAEA, INDC(NDS)-0833, 2021). A site's number counts its element's sites in the structure's order.", "Spin–orbit coupling is left out, which can move the gradients at and beside Te. In our tests it moved some heavy elements' by next to nothing, and Bi's in Bi₂Se₃ by over half.", "The remaining notes are on the crystal's structure and ground state.", "Without spin–orbit coupling, a narrow gap in r²SCAN+rVV10 of a compound of Sb, Te, Hg or Tl can be too wide as well as too narrow."], "values": {"sites": {"Li": {"Vzz_1e21_V_per_m2": -0.057, "asymmetry": 0.0, "isotope": "7Li", "quadrupole_coupling_size_MHz": 0.055, "highest_NQR_line_MHz": 0.028}, "Ga": {"Vzz_1e21_V_per_m2": -3.79, "asymmetry": 0.77, "isotope": "69Ga", "quadrupole_coupling_size_MHz": 15.7, "highest_NQR_line_MHz": 8.58}, "Al": {"Vzz_1e21_V_per_m2": 0.076, "asymmetry": 0.0, "Vzz_axis": "along c", "isotope": "27Al", "quadrupole_coupling_size_MHz": 0.269, "highest_NQR_line_MHz": 0.081}, "Te1": {"Vzz_1e21_V_per_m2": -26.4, "asymmetry": 0.07}, "Te2": {"Vzz_1e21_V_per_m2": -51.6, "asymmetry": 0.49}}}, "structure": {"cell": {"a": 5.918, "c": 12.246}, "sites": [["Li", "1a", 0, 0, 0], ["Ga", "4m", 0, 0.5, 0.2501], ["Al", "1b", 0.5, 0.5, 0.5], ["Te", "4n", 0.2317, 0.2317, 0.3871], ["Te", "4n", 0.2659, 0.2659, 0.8749]], "relaxed_in": "r²SCAN+rVV10", "starting_structure": "a calculated one, made by putting other elements into a structure from the Materials Project or the Crystallography Open Database and relaxing it with the learned potential PET-OMat"}, "ground_state": {"method": "r²SCAN+rVV10", "program": "dft", "energy_above_hull_meV_per_atom": 19, "magnetic_order": "none"}, "notes_on_the_results": {"notes": ["By Löwdin's projections, Al's p orbital along the axis of Vzz holds 0.61 electrons, and the two across it 0.61 each on average. These counts move charge from anions to cations, so they compare only between sites with like neighbours, and to about 0.03 electron. In our tests an imbalance of under 0.2 electron followed the gradient poorly."]}, "run_times": {"this_property": ["r²SCAN+rVV10 single point with electric field gradients (14 atoms, 100 k-points): 40 s on 4 vCPUs (Intel Xeon).", "r²SCAN+rVV10 single point (14 atoms, 100 k-points): 66 s on 4 vCPUs (Intel Xeon).", "Together these used 7.1 vCPU-minutes."]}}